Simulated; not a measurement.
{"formula": "Sr2MgGa4Ge3", "space_group": "P-4m2", "property": "optical response and colour of a metal", "method": {"name": "r²SCAN", "program": "dft", "known_error": "In our tests on 21 metals, its reflectance near 633 nm missed the measured one by 4 percentage points in the median, but by 19 to 28 in copper, TiN and AuAl₂, and in an earlier test by 38 in VN."}, "notes": ["The spectrum is that of independent particles, without local fields or spin–orbit coupling. The free electrons' damping isn't calculated, but taken as 0.1 eV. The transitions between bands are smeared by 0.1 eV, and their lifetimes, which would smooth peaks and dips, are left out.", "A reflectance is a flat surface's at normal incidence, and the colour is that of its mirror reflection in daylight. They and ε are means over polarisations. The film is free-standing and has that mean ε, and the sunlight is AM1.5G. The sphere is far smaller than the wavelength, and a value for a range is a mean over photon energy. The dip is the lowest clear local minimum from 390 to 750 nm, and its place is only rough.", "The lowest plasmon is taken as the first energy at which ε₁ rises through zero with an ε₂ under 2, or under 5 if that zero is sharp. The strongest peak of energy loss can lie far higher. Over 8 eV ε₁ often grazes zero, so the plasmon can be many eV wide, and another zero could have counted. Its energy hasn't been tested against measurement."], "structure": {"cell": {"a": 4.457, "c": 11.292}, "sites": [["Sr", "2g", 0, 0.5, 0.2571], ["Mg", "1a", 0, 0, 0], ["Ga", "1c", 0.5, 0.5, 0.5], ["Ga", "1d", 0, 0, 0.5], ["Ga", "2g", 0, 0.5, 0.8592], ["Ge", "1b", 0.5, 0.5, 0], ["Ge", "2g", 0, 0.5, 0.6246]], "relaxed_in": "r²SCAN", "starting_structure": "a calculated one from the Alexandria database"}, "values": {"unscreened_plasma_energy_of_free_electrons_eV": 3.84, "least_unscreened_plasma_energy_over_polarisations_eV": 3.26, "polarisation_of_plasmon_and_onset": "across c", "lowest_plasmon_eV": 13.15, "interband_onset_eV": null, "reflectance_percent": {"450 nm": 58, "550 nm": 62, "633 nm": 59, "650 nm": 58}, "permittivity_at_633_nm": {"ε1": 0.79, "ε2": 29}, "dip_in_reflectance": {"wavelength_nm": 400, "reflectance_percent": 56}, "interband_ε2": {"0.5 eV": 83, "0.75 eV": 37, "1 eV": 23, "1.25 eV": 23, "1.5 eV": 30, "2 eV": 29, "3 eV": 15, "5 eV": 5.9}, "colour_CIELAB": {"L*": 82, "a*": -2, "b*": 2, "C*": 3}, "sunlight_absorbed_by_an_opaque_piece_percent": 38, "daylight_through_a_10_nm_film_percent": 17, "width_of_hyperbolic_range_eV": 0.0, "absorption_of_a_small_sphere_in_water_um2_per_um3": {"400 to 700 nm": 13, "700 to 1350 nm": 4.9}, "mean_interband_ε2_from_800_to_2500_nm": 33}, "ground_state": {"method": "r²SCAN", "program": "dft", "energy_above_hull_meV_per_atom": 139, "magnetic_order": "none"}, "notes_on_the_results": {"notes": ["The free electrons' plasma energy is 3.84 eV (4.1 across c and 3.3 along c). The plasmon is given for light polarised across c, where the crystal conducts best. That polarisation's ε₁ first rises through zero at 1.40 eV, but with an ε₂ of 24 that is too damped to count as a plasmon. The lowest zero that is sharp, or has little loss, is the plasmon at 13.15 eV.", "Up to 8 eV, the mean ε₂ of the transitions between bands has a local peak of 30 at 1.6 eV. For light polarised across c, the ε₂ of the transitions between bands is already over 1 at 0.3 eV, the lowest energy that is looked at, so no onset is given. A clear window, in which it stays under 1 just above the plasmon, is looked for only where the plasmon lies under 5 eV.", "At 633 nm, by axis, ε is −1.8 + 23i across c and 6.0 + 41i along c. Depending on the polarisation, it reflects 57% across c and 63% along c, a contrast of 6 points.", "The absorption of a small sphere of it in water has no strong, clear peak between 0.5 and 5 eV, but rises to 80 μm² per μm³ by 5 eV. The sphere's plasmon needs ε₁ near −3.5 and a small ε₂.", "From 0.84 eV to 1.39 eV, ε₁ is negative for one polarisation and positive for another, and that is the widest of several such stretches. But to count as hyperbolic it has to be larger in size than ε₂ in both, and no such range is 0.05 eV wide. Within that stretch it comes nearest at 1.15 eV, where ε is −11 + 20i across c and 16 + 28i along c."]}, "run_times": {"this_property": ["r²SCAN single point with independent-particle optics (10 atoms, 256 k-points, 128-point k-mesh for the optics, 138 bands, k·p interpolation between the k-points): 90 s on 4 vCPUs (AMD EPYC)."]}}